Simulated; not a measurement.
{"formula": "Zr2PtN", "space_group": "Cmcm", "property": "optical response and colour of a metal", "method": {"name": "r²SCAN", "program": "dft", "known_error": "In our tests on 21 metals, its reflectance near 633 nm missed the measured one by 4 percentage points in the median, but by 19 to 28 in copper, TiN and AuAl₂, and in an earlier test by 38 in VN."}, "notes": ["The spectrum is that of independent particles, without local fields or spin–orbit coupling. The free electrons' damping isn't calculated, but taken as 0.1 eV. The transitions between bands are smeared by 0.1 eV, and their lifetimes, which would smooth peaks and dips, are left out.", "A reflectance is a flat surface's at normal incidence, and the colour is that of its mirror reflection in daylight. They and ε are means over polarisations. The film is free-standing and has that mean ε, and the sunlight is AM1.5G. The sphere is far smaller than the wavelength, and a value for a range is a mean over photon energy.", "The lowest plasmon is taken as the first energy at which ε₁ rises through zero with an ε₂ under 2, or under 5 if that zero is sharp. The strongest peak of energy loss can lie far higher. Over 8 eV ε₁ often grazes zero, so the plasmon can be many eV wide, and another zero could have counted. Its energy hasn't been tested against measurement."], "structure": {"cell": {"a": 3.219, "b": 16.865, "c": 4.557}, "sites": [["Zr", "4c", 0, 0.0996, 0.25], ["Zr", "4c", 0, 0.2901, 0.25], ["Pt", "4c", 0, 0.4537, 0.25], ["N", "4c", 0, 0.6975, 0.25]], "relaxed_in": "r²SCAN", "starting_structure": "a calculated one from the Alexandria database"}, "values": {"unscreened_plasma_energy_of_free_electrons_eV": 4.19, "least_unscreened_plasma_energy_over_polarisations_eV": 3.02, "polarisation_of_plasmon_and_onset": "along a", "lowest_plasmon_eV": 13.77, "interband_onset_eV": null, "reflectance_percent": {"450 nm": 47, "550 nm": 53, "633 nm": 52, "650 nm": 53}, "permittivity_at_633_nm": {"ε1": 3.8, "ε2": 19}, "interband_ε2": {"0.5 eV": 60, "0.75 eV": 35, "1 eV": 22, "1.25 eV": 22, "1.5 eV": 21, "2 eV": 18, "3 eV": 11, "5 eV": 9.3}, "colour_CIELAB": {"L*": 78, "a*": -4, "b*": 6, "C*": 7}, "sunlight_absorbed_by_an_opaque_piece_percent": 44, "daylight_through_a_10_nm_film_percent": 23, "width_of_hyperbolic_range_eV": 0.0, "absorption_of_a_small_sphere_in_water_um2_per_um3": {"400 to 700 nm": 16, "700 to 1350 nm": 5.3}, "mean_interband_ε2_from_800_to_2500_nm": 29}, "ground_state": {"method": "r²SCAN", "program": "dft", "energy_above_hull_meV_per_atom": 115, "magnetic_order": "none"}, "notes_on_the_results": {"notes": ["The free electrons' plasma energy is 4.19 eV (5.2 along a, 3.0 along b and 4.1 along c). The plasmon is given for light polarised along a, where the crystal conducts best. That polarisation's ε₁ first rises through zero at 3.18 eV, but with an ε₂ of 11 that is too damped to count as a plasmon. The lowest zero that is sharp, or has little loss, is the plasmon at 13.77 eV.", "For light polarised along a, the ε₂ of the transitions between bands is already over 1 at 0.3 eV, the lowest energy that is looked at, so no onset is given. A clear window, in which it stays under 1 just above the plasmon, is looked for only where the plasmon lies under 5 eV.", "At 633 nm, by axis, ε is −4.1 + 12i along a, 4.0 + 24i along b and 11 + 20i along c. Depending on the polarisation, it reflects 53% along a, 54% along b and 49% along c, a contrast of 5 points.", "The absorption of a small sphere of it in water has no strong, clear peak between 0.5 and 5 eV, but rises to 55 μm² per μm³ by 5 eV. The sphere's plasmon needs ε₁ near −3.5 and a small ε₂.", "From 0.93 eV to 2.47 eV, ε₁ is negative for one polarisation and positive for another, and that is the widest of several such stretches. But to count as hyperbolic it has to be larger in size than ε₂ in both, and no such range is 0.05 eV wide. Within that stretch it comes nearest at 1.46 eV, where ε is −15 + 26i along a, 13 + 22i along b and 8.2 + 16i along c."]}, "run_times": {"this_property": ["r²SCAN single point with independent-particle optics (8 atoms, 480 k-points, 240-point k-mesh for the optics, 116 bands, k·p interpolation between the k-points): 90 s on 4 vCPUs (Intel Xeon)."]}}